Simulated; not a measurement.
{"formula": "K2LiNp2S6", "space_group": "C2/m", "property": "Mössbauer parameters", "of": {"nucleus": "237Np"}, "method": {"name": "r²SCAN+rVV10", "program": "our DFT code", "known_error": "In our tests its isomer shifts missed 6 measured ones by 6 mm/s on average, of a range of 92."}, "notes": ["The parameters are for atoms at rest. They are calculated with harder PAW data than usual. Velocities are for the γ ray of 59.54 keV. The coupling is eQVzz, for the ground level's tabulated quadrupole moment Q of +3886 mb (Stone, IAEA, INDC(NDS)-0833, 2021).", "The isomer shift is against NpAl₂, from the density at the nucleus by a straight line that is fitted to the measured shifts of 6 sites. So few sites, of which only one is in a metal, make the known error itself unsure. The one of Np(VI) was missed by 16 mm/s when it was left out of the fit. We haven't compared this nucleus's calculated couplings with measured ones.", "Spin–orbit coupling is left out, which can move the gradients at and beside Np. In our tests it moved some heavy elements' by next to nothing, and Bi's in Bi₂Se₃ by over half.", "The gradients are those of the magnetic state, whose order, uneven filling of the orbitals or slight distortion can give a site a gradient or an asymmetry that the structure's symmetry forbids.", "The remaining notes are on the crystal's structure and ground state.", "A partly filled 5f shell has several states in r²SCAN, and a calculation can end in one that is up to 0.1 eV per atom above the lowest, with another gap and another ranking of the magnetic orders.", "The ground state's moments on neptunium are the spins alone, without the orbital moments that spin–orbit coupling brings. The real moments on neptunium, and their order, may be quite different, or they may vanish.", "r²SCAN puts the filled 5f levels of neptunium too high and the empty ones too low, so the real gap may be much wider than r²SCAN's.", "r²SCAN+rVV10 can choose the wrong magnetic order, or give one to a crystal that really has none."], "values": {"sites": {"Np": {"isomer_shift_mm_per_s": -13, "quadrupole_coupling_mm_per_s": null}}}, "structure": {"cell": {"a": 6.897, "b": 11.823, "c": 7.586, "beta": 106.3}, "sites": [["K", "4g", 0, 0.158, 0], ["Li", "2c", 0, 0, 0.5], ["Np", "4h", 0, 0.333, 0.5], ["S", "4i", 0.2856, 0, 0.31], ["S", "8j", 0.2338, 0.1758, 0.6968]], "relaxed_in": "r²SCAN+rVV10", "starting_structure": "a calculated one from the Alexandria database"}, "ground_state": {"method": "r²SCAN+rVV10", "program": "our DFT code", "energy_above_hull_meV_per_atom": 77, "magnetic_order": "antiferromagnetic"}, "repeats": [{"of": "a Mössbauer calculation", "report": ["Where the record gives no value, any figure that this repeat has for it isn't a value either.", "Mössbauer parameters of ²³⁷Np, by VASP in r²SCAN+rVV10, for the crystal at rest. Every atom is held where it was in our DFT code's calculation of the quadrupole splitting.", "Np: quadrupole coupling eQVzz +36.42 mm/s, from Vzz = +18.6 at 62° to its shortest bond (to S) and η = 0.34.", "No quadrupole coupling counts as a value, since the f shell may be partly filled, and this calculation can't be relied on for which of its orbitals are filled.", "The isomer shift isn't repeated, since VASP gives no density at a nucleus.", "Vzz is in 10²¹ V/m², and the coupling is for Q = +3886 mb, which is the ground level's.", "Spin–orbit coupling is left out, which can move the gradients at and beside Np.", "The number of sites follows from the structure, which the repeat holds, so it isn't checked."]}], "notes_on_the_results": {"notes": ["At Np the calculation gives a quadrupole coupling eQVzz of +31.42 mm/s, from Vzz = +16.1 at 62° to its shortest bond (to S) and η = 0.41, with Vzz in 10²¹ V/m².", "No quadrupole coupling is given as a value, since the f shell may be partly filled, and this calculation can't be relied on for which of its orbitals are filled.", "No hyperfine field is given, since at Np it usually comes mostly from the 5f electrons' orbital moment, which needs spin–orbit coupling."]}, "run_times": {"this_property": ["Our DFT code, r²SCAN+rVV10 single point with electric field gradients (22 atoms, 80 k-points, spin-polarised, 800 eV cutoff): 14 min on 32 vCPUs (Intel Xeon)."]}}